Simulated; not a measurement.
{"formula": "C2H18MnN2O12S2", "space_group": "P-1", "property": "electric field gradients and quadrupole couplings", "method": {"name": "r²SCAN+U+rVV10 (U = 1.7 eV on Mn)", "program": "dft", "known_error": "In our tests on 74 crystals, none a known magnet or with a U, 83 quadrupole couplings lay typically 10% from the measured ones, but small ones can be far off, and in four salts with nearly degenerate d orbitals Fe's Mössbauer splittings were mostly 1.6 to 3 times too large."}, "notes": ["The gradients are for atoms at rest. Vzz is the tensor's principal value of largest size. A coupling is the size of eQVzz/h, for the isotope's tabulated quadrupole moment Q (Stone, IAEA, INDC(NDS)-0833, 2021). A site's number counts its element's sites in the structure's order.", "The gradients are those of the magnetic state, whose order, uneven filling of the orbitals or slight distortion can give a site a gradient or an asymmetry that the structure's symmetry forbids. Where it makes a site's atoms differ, the largest is given. An NQR line leaves out the hyperfine field of that order, which would split it.", "Our tests had no ²H, and no ¹⁴N in a molecule. Where water or a CH₃, NH₃ or NH₄ group turns, a measured coupling is an average, and can be far smaller.", "The remaining notes are on the crystal's structure and ground state.", "In our tests on oxides of divalent Mn or Ni, the gap in r²SCAN with a U was mostly too narrow, by up to 1.8 eV.", "r²SCAN+U+rVV10 can choose the wrong magnetic order, or give one to a crystal that really has none."], "caution": "Some of these results are doubtful; see the notes after them.", "structure": {"cell": {"a": 6.812, "b": 7.032, "c": 7.256, "alpha": 75.01, "beta": 70.68, "gamma": 78.77}, "sites": [["N", "2i", 0.3185, 0.4953, 0.7588], ["H", "2i", 0.0421, 0.7441, 0.3564], ["H", "2i", 0.1667, 0.6167, 0.1968], ["H", "2i", 0.1969, 0.594, 0.7205], ["H", "2i", 0.254, 0.9602, 0.616], ["H", "2i", 0.257, 0.38, 0.8739], ["H", "2i", 0.3642, 0.3352, 0.5391], ["H", "2i", 0.4111, 0.9452, 0.734], ["H", "2i", 0.4037, 0.5663, 0.8083], ["H", "2i", 0.4185, 0.6894, 0.3705], ["Mn", "1a", 0, 0, 0], ["C", "2i", 0.4568, 0.4153, 0.5839], ["S", "2i", 0.2075, 0.2195, 0.2513], ["O", "2i", 0.0006, 0.7376, 0.607], ["O", "2i", 0.0687, 0.7373, 0.2166], ["O", "2i", 0.1779, 0.1823, 0.0689], ["O", "2i", 0.2659, 0.9261, 0.7519], ["O", "2i", 0.3261, 0.3931, 0.1866], ["O", "2i", 0.3258, 0.0439, 0.3449]], "relaxed_in": "r²SCAN+U+rVV10 (U = 1.7 eV on Mn)", "starting_structure": "a measured one from the Crystallography Open Database"}, "values": {"sites": {"N": {"Vzz_1e21_V_per_m2": 2.67, "asymmetry": 0.29, "isotope": "14N", "quadrupole_coupling_size_MHz": 1.32, "highest_NQR_line_MHz": 1.09}, "H1": {"Vzz_1e21_V_per_m2": 3.33, "asymmetry": 0.15, "isotope": "2H", "quadrupole_coupling_size_MHz": 0.23, "highest_NQR_line_MHz": 0.181}, "H2": {"Vzz_1e21_V_per_m2": 3.32, "asymmetry": 0.13, "isotope": "2H", "quadrupole_coupling_size_MHz": 0.23, "highest_NQR_line_MHz": 0.18}, "H3": {"Vzz_1e21_V_per_m2": 2.55, "asymmetry": 0.06, "isotope": "2H", "quadrupole_coupling_size_MHz": 0.177, "highest_NQR_line_MHz": 0.135}, "H4": {"Vzz_1e21_V_per_m2": 3.51, "asymmetry": 0.11, "isotope": "2H", "quadrupole_coupling_size_MHz": 0.242, "highest_NQR_line_MHz": 0.188}, "H5": {"Vzz_1e21_V_per_m2": 2.45, "asymmetry": 0.05, "isotope": "2H", "quadrupole_coupling_size_MHz": 0.169, "highest_NQR_line_MHz": 0.129}, "H6": {"Vzz_1e21_V_per_m2": 2.68, "asymmetry": 0.07, "isotope": "2H", "quadrupole_coupling_size_MHz": 0.185, "highest_NQR_line_MHz": 0.142}, "H7": {"Vzz_1e21_V_per_m2": 3.21, "asymmetry": 0.13, "isotope": "2H", "quadrupole_coupling_size_MHz": 0.222, "highest_NQR_line_MHz": 0.174}, "H8": {"Vzz_1e21_V_per_m2": 2.86, "asymmetry": 0.04, "isotope": "2H", "quadrupole_coupling_size_MHz": 0.198, "highest_NQR_line_MHz": 0.15}, "H9": {"Vzz_1e21_V_per_m2": 2.61, "asymmetry": 0.08, "isotope": "2H", "quadrupole_coupling_size_MHz": 0.18, "highest_NQR_line_MHz": 0.139}, "Mn": {"Vzz_1e21_V_per_m2": -1.23, "asymmetry": 0.93, "Vzz_axis": "at 82° to its shortest bond (to O)", "isotope": "55Mn", "quadrupole_coupling_size_MHz": 9.82, "highest_NQR_line_MHz": 2.63}, "C": {"Vzz_1e21_V_per_m2": 3.47, "asymmetry": 0.37}, "S": {"Vzz_1e21_V_per_m2": 1.05, "asymmetry": 0.44, "isotope": "33S", "quadrupole_coupling_size_MHz": 1.77, "highest_NQR_line_MHz": 0.911}, "O1": {"Vzz_1e21_V_per_m2": 13.3, "asymmetry": 0.17, "isotope": "17O", "quadrupole_coupling_size_MHz": 8.26, "highest_NQR_line_MHz": 2.46}, "O2": {"Vzz_1e21_V_per_m2": -13.7, "asymmetry": 0.68, "isotope": "17O", "quadrupole_coupling_size_MHz": 8.5, "highest_NQR_line_MHz": 2.37}, "O3": {"Vzz_1e21_V_per_m2": 13.8, "asymmetry": 0.16, "isotope": "17O", "quadrupole_coupling_size_MHz": 8.54, "highest_NQR_line_MHz": 2.55}, "O4": {"Vzz_1e21_V_per_m2": -13.5, "asymmetry": 0.7, "isotope": "17O", "quadrupole_coupling_size_MHz": 8.36, "highest_NQR_line_MHz": 2.32}, "O5": {"Vzz_1e21_V_per_m2": 13.4, "asymmetry": 0.12, "isotope": "17O", "quadrupole_coupling_size_MHz": 8.27, "highest_NQR_line_MHz": 2.47}, "O6": {"Vzz_1e21_V_per_m2": 13.2, "asymmetry": 0.11, "isotope": "17O", "quadrupole_coupling_size_MHz": 8.17, "highest_NQR_line_MHz": 2.45}}}, "ground_state": {"method": "r²SCAN+U+rVV10", "program": "dft", "energy_above_hull_meV_per_atom": 47, "magnetic_order": "ferromagnetic", "kind_of_order_is_decided_in_this_method": false}, "notes_on_the_results": {"notes": ["By Löwdin's projections, Mn's d orbitals hold 5.19 electrons, and dxy + dx²−y² − (dxz + dyz)/2 − dz² is 0.00, with z along the axis of Vzz. These counts move charge from anions to cations, so they compare only between sites with like neighbours, and to about 0.03 electron. A positive imbalance makes Vzz more positive, but uneven p orbitals, which aren't counted, often outweigh it.", "Where the asymmetry is near 1, Vzz's sign and axis say little.", "The remaining notes are on the crystal's structure and ground state.", "The magnetic order is undecided, since the lowest states are too close to rank with confidence.", "The gap depends on the order: in r²SCAN+U+rVV10 and on the same k-points, another state, with opposed spins and no net moment, has a gap that is 0.09 eV wider."]}, "run_times": {"this_property": ["r²SCAN+U+rVV10 single point with electric field gradients (37 atoms, 180 k-points, spin-polarised): 52 s on 16 vCPUs (AMD EPYC).", "r²SCAN+U+rVV10 single point (37 atoms, 180 k-points, spin-polarised): 76 s on 16 vCPUs (AMD EPYC).", "Together these used 34 vCPU-minutes."]}}